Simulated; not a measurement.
{"formula": "Mg3Ni4Sn2", "space_group": "P-3m1", "property": "orbital make-up of the electronic states", "method": {"name": "r²SCAN, with Löwdin's projections of the states", "program": "our DFT code", "known_error": "In our tests on 61 crystals, our DFT code and VASP agreed within 0.05 eV on a centre and 1 point on a share nine times in ten, but another choice of orbitals often changes a share by 10 to 60% of itself, and typically moves a centre by 0.1 eV, or by 0.3 for an early metal's d and 0.7 for a metal's p."}, "notes": ["Our DFT code projects the states on free atoms' orbitals, made orthogonal by Löwdin's method, and our own script averages over energy, so counts and shares are approximate.", "A shell's centre is the mean energy of the middle 80% of its filled states, over all its element's atoms, and its marks are the means around their 10% and 90% points. Its count includes its share of the bonds, so a formally empty shell has one too.", "Energies are from the Fermi level, and states are counted down to −12 eV, or −17 for Sn 5s and Sn 5p. A shell may have gaps between its marks, so its centre is a mean and needn't be a level. Weight in a distant band can pull a mark far out, and the centre too.", "Densities of states are of both spins, and are converged to about 5%, except beside narrow peaks and in dips. Those at the Fermi level are averaged over about 0.1 eV, so beside a steep edge they take in its tail.", "The rest of the states lies in shells that aren't named, such as most elements' outer s, or in no orbital, as between the atoms. Most metals' empty p shells aren't projected on, so their neighbours' counts and shares take in part of that weight.", "These states are calculated without spin–orbit coupling, which would split Sn 5p."], "structure": {"cell": {"a": 4.322, "c": 8.265}, "sites": [["Mg", "1a", 0, 0, 0], ["Mg", "2d", "1/3", "2/3", 0.4247], ["Ni", "2c", 0, 0, 0.3378], ["Ni", "2d", "1/3", "2/3", 0.1108], ["Sn", "2d", "1/3", "2/3", 0.7918]], "relaxed_in": "r²SCAN", "starting_structure": "a calculated one from the Alexandria database"}, "values": {"filled_shells": {"Ni 3d": {"electrons_per_atom": 9.1, "centre_eV": -1.71, "lower_mark_eV": -2.9, "upper_mark_eV": -0.7}, "Sn 5s": {"electrons_per_atom": 1.5, "centre_eV": -8.37, "lower_mark_eV": -10.0, "upper_mark_eV": -3.8}, "Sn 5p": {"electrons_per_atom": 3.6, "centre_eV": -3.88, "lower_mark_eV": -6.1, "upper_mark_eV": -1.1}}, "states_at_the_fermi_level_per_eV_per_atom": 0.42, "mean_states_per_eV_per_atom_in_ranges_from_the_fermi_level": {"−1.5 to 0 eV": 1.2, "−0.3 to 0 eV": 0.57, "0 to 0.3 eV": 0.33, "0 to 1.5 eV": 0.25}, "shares_at_the_fermi_level_percent": {"Ni 3d": 56, "Sn 5p": 23, "Sn 5s": 3, "the rest": 18}, "states_at_the_fermi_level_per_eV_per_atom_of_its_element": {"Ni 3d": 0.53, "Sn 5s": 0.05, "Sn 5p": 0.44}}, "ground_state": {"method": "r²SCAN", "program": "our DFT code", "energy_above_hull_meV_per_atom": 65, "magnetic_order": "none"}, "notes_on_the_results": {"notes": ["Within 1.5 eV of the Fermi level the density of states, per eV and atom and averaged over about 0.1 eV, is highest (3.19) at the lower end of that range. Within 1.5 eV of the Fermi level it is lowest (0.17) at +1.35 eV."]}, "run_times": {"this_property": ["Our DFT code, r²SCAN single point with density of states (9 atoms, 500 k-points, 2,592-point k-mesh for the density of states): 20 s on 16 vCPUs (AMD EPYC)."]}}